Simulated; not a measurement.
{"formula": "Lu5In3", "space_group": "P6_3/mcm", "property": "plasma frequency and Fermi velocity", "method": {"name": "r²SCAN", "program": "The DFT code and BoltzTraP2 26.3.1", "known_error": "In our tests on 28 metals, its plasma frequencies missed the measured ones by 13% in the median and were mostly too high, most of all in the magnets Fe and FeSn, at 1.7 and 2.6 times the measured."}, "notes": ["BoltzTraP2 interpolated the bands from 297 irreducible k-points. The sums over the Fermi surface are at 300 K, without spin–orbit coupling. The plasma frequency is Drude's, unscreened. All electrons are taken to have one mean free path λ, which isn't calculated. Correlations that make electrons heavier are left out.", "The remaining notes are on the crystal's structure and ground state.", "A real form can lie above another if it is made at high pressure or temperature. DFT can also misrank two forms, as r²SCAN puts rutile above anatase, and hcp Co above bcc."], "values": {"plasma_frequency_eV": 2.04, "rms_fermi_velocity_1e5_m_per_s": 1.99, "resistivity_times_mean_free_path_1e-16_ohm_m2": 26.3, "lowest_plasma_frequency_eV": 2.02, "highest_plasma_frequency_eV": 2.09, "resistivity_times_mean_free_path_along_best_axis_1e-16_ohm_m2": 23.9, "resistivity_times_mean_free_path_along_worst_axis_1e-16_ohm_m2": 27.6}, "structure": {"cell": {"a": 8.821, "c": 6.372}, "sites": [["Lu", "4d", "1/3", "2/3", 0], ["Lu", "6g", 0.2369, 0, 0.25], ["In", "6g", 0.599, 0, 0.25]], "relaxed_in": "r²SCAN", "starting_structure": "a calculated one from the Materials Project"}, "ground_state": {"method": "r²SCAN", "program": "dft", "energy_above_hull_meV_per_atom": 7, "magnetic_order": "none"}, "notes_on_the_results": {"notes": ["The plasma frequency is 2.02 eV in the ab plane and 2.09 along c, with a root mean square of 2.04. On their own k-mesh, these sums have 1.08 states per eV and atom at the Fermi level.", "The resistivity times λ is 27.6 × 10⁻¹⁶ Ω m² in the ab plane and 23.9 along c, with a harmonic mean of 26.3.", "The remaining notes are on the crystal's structure and ground state.", "Another structure of this formula, one built by analogy with a form of Ho₅In₃, in space group I4/mcm, lies 6 meV per atom below the crystal."]}, "run_times": {"this_property": ["r²SCAN single point with band energies, 7 runs (16 atoms, 150 k-points): from 12 s (bands at 60 k-points) to 69 s (bands at 320 k-points) on 16 vCPUs (AMD EPYC), summing to 4.8 min.", "BoltzTraP2, band interpolation and Boltzmann transport, 4 runs (16 atoms, 13 bands): from 4 s (30 irreducible k-points) to 5 s (297 irreducible k-points) on 4 vCPUs (AMD EPYC), summing to 17 s.", "Together these used 78 vCPU-minutes."]}}